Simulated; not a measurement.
{"formula": "GdCoRu", "space_group": "Imma", "property": "band gap", "method": {"name": "HSE06, without phonons or spin–orbit coupling", "program": "dft", "known_error": "In our tests HSE06 closed several narrow gaps, of up to 0.3 eV, and an optical one of 0.75 eV. A zero can also be false where the real crystal has a lower symmetry."}, "notes": ["The remaining notes are on the crystal's structure and ground state.", "r²SCAN can give a metal moments that are too large, or that the real one lacks, and can choose the wrong order."], "caution": "The crystal's structure or ground state is in some doubt; see the notes after the results.", "structure": {"cell": {"a": 5.443, "b": 5.278, "c": 7.081}, "sites": [["Gd", "4e", 0, 0.25, 0.6249], ["Co", "4a", 0, 0, 0], ["Ru", "4c", 0.25, 0.25, 0.25]], "relaxed_in": "r²SCAN", "starting_structure": "a calculated one, made by putting other elements into a structure from the Materials Project or the Crystallography Open Database and relaxing it with the learned potential PET-OMat"}, "values": {"band_gap_eV": 0.0}, "ground_state": {"method": "r²SCAN", "program": "dft", "energy_above_hull_meV_per_atom": 0, "band_gap_eV": 0.0, "magnetic_order": "ferrimagnetic"}, "notes_on_the_results": {"notes": ["Neither spin has a gap at the Fermi level in HSE06.", "The remaining notes are on the crystal's structure and ground state.", "The ground state leaves out spin–orbit coupling, which is strong on Ru, and can change or remove the moments, and with them the order and any gap."]}, "run_times": {"this_property": ["HSE06 single point with band energies, 2 runs (6 atoms, 180 k-points, bands at 12 k-points, spin-polarised): 26 to 54 s each on 16 vCPUs.", "PBEsol+U single point, 2 runs (6 atoms, 3×3×3 k-mesh, spin-polarised): 4 s each on 4 vCPUs (AMD EPYC).", "PBEsol+U search for the lowest filling of the orbitals (6 atoms, 3×3×3 k-mesh, spin-polarised, light settings): 8 s on 4 vCPUs (AMD EPYC).", "Together these used 22 vCPU-minutes."]}}